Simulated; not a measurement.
{"formula": "HfWCr", "space_group": "Imma", "property": "optical response and colour of a metal", "method": {"name": "r²SCAN", "program": "dft", "known_error": "In our tests on 21 metals, its reflectance near 633 nm missed the measured one by 4 percentage points in the median, but by 19 to 28 in copper, TiN and AuAl₂, and in an earlier test by 38 in VN."}, "notes": ["The spectrum is that of independent particles, without local fields or spin–orbit coupling. The free electrons' damping isn't calculated, but taken as 0.1 eV. The transitions between bands are smeared by 0.1 eV, and their lifetimes, which would smooth peaks and dips, are left out.", "A reflectance is a flat surface's at normal incidence, and the colour is that of its mirror reflection in daylight. They and ε are means over polarisations. The film is free-standing and has that mean ε, and the sunlight is AM1.5G. The sphere is far smaller than the wavelength, and a value for a range is a mean over photon energy.", "These are the figures of the magnetic order that is given, and can change much with that order. The plasma energy and colour can be far off if the moments are false.", "The lowest plasmon is taken as the first energy at which ε₁ rises through zero with an ε₂ under 2, or under 5 if that zero is sharp. The strongest peak of energy loss can lie far higher. Over 8 eV ε₁ often grazes zero, so the plasmon can be many eV wide, and another zero could have counted. Its energy hasn't been tested against measurement.", "The remaining notes are on the crystal's structure and ground state.", "r²SCAN puts the magnetic metals Cr, Fe and Co too low in energy beside many of their compounds, so one that has been made can seem unstable, most of all where that element is among its competing phases.", "r²SCAN can give a metal moments that are too large, or that the real one lacks, and can choose the wrong order."], "values": {"unscreened_plasma_energy_of_free_electrons_eV": 3.9, "least_unscreened_plasma_energy_over_polarisations_eV": 3.71, "polarisation_of_plasmon_and_onset": "none, as they are those of the mean ε", "lowest_plasmon_eV": 9.86, "interband_onset_eV": null, "reflectance_percent": {"450 nm": 60, "550 nm": 65, "633 nm": 63, "650 nm": 63}, "permittivity_at_633_nm": {"ε1": 1.9, "ε2": 39}, "interband_ε2": {"0.5 eV": 25, "0.75 eV": 37, "1 eV": 37, "1.25 eV": 39, "1.5 eV": 46, "2 eV": 39, "3 eV": 18, "5 eV": 11}, "colour_CIELAB": {"L*": 84, "a*": -2, "b*": 4, "C*": 4}, "sunlight_absorbed_by_an_opaque_piece_percent": 38, "daylight_through_a_10_nm_film_percent": 12, "width_of_hyperbolic_range_eV": 0.0, "absorption_of_a_small_sphere_in_water_um2_per_um3": {"400 to 700 nm": 10, "700 to 1350 nm": 2.7}, "mean_interband_ε2_from_800_to_2500_nm": 38}, "structure": {"cell": {"a": 5.148, "b": 5.28, "c": 7.318}, "sites": [["Hf", "4e", 0, 0.25, 0.6237], ["W", "4a", 0, 0, 0], ["Cr", "4c", 0.25, 0.25, 0.25]], "relaxed_in": "r²SCAN", "starting_structure": "a calculated one from the Alexandria database"}, "ground_state": {"method": "r²SCAN", "program": "dft", "energy_above_hull_meV_per_atom": 63, "magnetic_order": "antiferromagnetic"}, "notes_on_the_results": {"notes": ["The free electrons' plasma energy is 3.90 eV (3.7 along a, 4.0 along b and 4.0 along c). The mean ε₁ first rises through zero at 0.51 eV, but with an ε₂ of 37 that is too damped to count as a plasmon. The lowest zero that is sharp, or has little loss, is the plasmon at 9.86 eV.", "Up to 8 eV, the mean ε₂ of the transitions between bands has a local peak of 46 at 1.5 eV. It is already over 1 at 0.3 eV, the lowest energy that is looked at, so no onset is given. A clear window, in which it stays under 1 just above the plasmon, is looked for only where the plasmon lies under 5 eV.", "At 633 nm, by axis, ε is −0.28 + 42i along a, 2.4 + 40i along b and 3.6 + 36i along c. Depending on the polarisation, it reflects 65% along a, 63% along b and 61% along c, a contrast of 4 points.", "The absorption of a small sphere of it in water has no strong, clear peak between 0.5 and 5 eV, but rises to 48 μm² per μm³ by 5 eV. The sphere's plasmon needs ε₁ near −3.5 and a small ε₂.", "From 1.95 eV to 2.13 eV, ε₁ is negative for one polarisation and positive for another. But to count as hyperbolic it has to be larger in size than ε₂ in both, and no such range is 0.05 eV wide. Within that stretch it comes nearest at 2.05 eV, where ε is −3.0 + 41i along a, −1.2 + 37i along b and 2.7 + 36i along c."]}, "run_times": {"this_property": ["r²SCAN single point with independent-particle optics (6 atoms, 10×10×10 k-mesh, 117 bands, k·p interpolation between the k-points, spin-polarised): 1.8 min on 16 vCPUs (AMD EPYC)."]}}